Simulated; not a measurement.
{"formula": "Ir2PdGa3", "space_group": "P4/mmm", "property": "relaxed structure and formation energy", "method": {"name": "r²SCAN", "program": "our DFT code", "known_error": "On alloys and other crystals with few anions or none in our tests, it missed measured formation enthalpies by 0.05 eV per atom and volumes by 1.5% on average. Its competing phases and elements may have used any of our builds. Put on one zero, their energies agreed within 0.13 meV per atom in nine of ten, but about one magnetic run in fifty ended in another state."}, "notes": ["A learned potential took the relaxation's first steps, and DFT finished it. No distortion of lower symmetry was looked for, except any that an order of spins or orbitals brings, so the crystal may be unstable against one.", "The values with spin–orbit coupling rest on a further run, with no atom moved. All the others leave it out. In our tests on six compounds, our DFT code and VASP differed by 0.01 eV per atom on average in the coupling's effect on the formation energy.", "The hull is built from a list of measured and predicted phases of these elements, in the same method. Most of those were relaxed by a learned potential and then loosely by DFT, which in a few left the potential's cell as it was.", "In our tests the cohesive energies of 22 transition metals missed by 0.4 eV per atom on average, and a compound carries its elements' errors in proportion.", "The states at the Fermi level are averaged over about 0.1 eV.", "A label such as Ga1 counts that element's sites, in the structure's order.", "The formation energy is relative to fcc Ir, fcc Pd (ferromagnetic in r²SCAN, unlike the real metal; the moments lower that metal by about 10 meV per Pd atom) and α-Ga.", "Our list of phases has no other structure of this formula, so none was compared."], "values": {"formation_energy_eV_per_atom": -0.486, "energy_above_hull_meV_per_atom": 31, "cohesive_energy_eV_per_atom": 4.96, "band_gap_eV": 0.0, "states_at_fermi_level_per_eV_per_atom": 0.21, "unenhanced_sommerfeld_coefficient_mJ_per_K2_per_mol_of_atoms": 0.5, "density_g_per_cm3": 13.72, "volume_Å3_per_atom": 14.12, "magnetic_order": "none", "formation_energy_with_spin_orbit_eV_per_atom": -0.465, "band_gap_with_spin_orbit_eV": 0.0, "states_at_fermi_level_with_spin_orbit_per_eV_per_atom": 0.22, "dimensions_of_bonding": 3, "is_polar": false, "nearest_neighbours_Å": {"Ir–Ga": 2.61, "Pd–Ga": 2.69}, "neighbours": {"Ir": "8 Ga (4 at 2.61 and 4 at 2.63 Å) and 4 Ir at 2.91 Å", "Pd": "8 Ga at 2.69 Å and 4 Pd at 2.91 Å", "Ga1": "8 Ir at 2.63 Å and 4 Ga at 2.91 Å", "Ga2": "4 Ir at 2.61 Å, 4 Pd at 2.69 Å and 4 Ga at 2.91 Å"}, "shortest_distances_of_other_pairs_Å": {"Ir–Pd": 3.35}, "lowest_mixture_of_other_formulas": [{"formula": "IrGa", "space_group": "C2/m", "share_of_atoms": 0.417, "formation_energy_eV_per_atom": -0.441, "structure_is_by_analogy": true}, {"formula": "Ir3Ga5", "space_group": "P-4n2", "share_of_atoms": 0.333, "formation_energy_eV_per_atom": -0.517, "structure_is_from": "the Materials Project"}, {"formula": "Pd2Ga", "space_group": "Pnma", "share_of_atoms": 0.25, "formation_energy_eV_per_atom": -0.645, "structure_is_from": "the Materials Project"}], "energy_above_that_mixture_meV_per_atom": 31}, "structure": {"cell": {"a": 2.914, "c": 9.978}, "sites": [["Ir", "2g", 0, 0, 0.3354], ["Pd", "1a", 0, 0, 0], ["Ga", "1d", 0.5, 0.5, 0.5], ["Ga", "2h", 0.5, 0.5, 0.1741]], "relaxed_in": "r²SCAN", "before_relaxation": {"source": "a calculated one from the Alexandria database", "space_group": "P4/mmm", "cell": {"a": 2.948, "c": 10.063}, "sites": [["Ir", "2g", 0, 0, 0.3353], ["Pd", "1a", 0, 0, 0], ["Ga", "1d", 0.5, 0.5, 0.5], ["Ga", "2h", 0.5, 0.5, 0.174]]}}, "notes_on_the_results": {"notes": ["The IrGa in the mixture lies 11 meV per atom below a measured form, which is in space group Pm-3m (COD 1523837).", "No lower state came from starting with parallel spins."]}, "run_times": {"relaxation_and_ground_state": ["The learned potential PET-MAD, first guess at the structure, which DFT may not use (6 atoms): 10 s on 4 vCPUs (Intel Xeon).", "Our DFT code, r²SCAN single point, 5 runs (6 atoms): from 7 s (392 k-points, light settings) to 13 s (1,014 k-points) on 4 vCPUs (AMD EPYC), summing to 51 s.", "Our DFT code, r²SCAN relaxation (6 atoms, 486 k-points, 5 steps): 15 s on 4 vCPUs (AMD EPYC).", "Our DFT code, r²SCAN relaxation (6 atoms, 1,014 k-points, 5 steps): 10 s on 16 vCPUs (AMD EPYC).", "Our DFT code, r²SCAN single point with band energies (6 atoms, 512 k-points, bands at 247 k-points): 17 s on 4 vCPUs (AMD EPYC).", "Our DFT code, r²SCAN single point with density of states (6 atoms, 200 k-points, 1,600-point k-mesh for the density of states): 14 s on 4 vCPUs (AMD EPYC).", "Our DFT code, r²SCAN+SOC single point with density of states (6 atoms, 200 k-points, 1,600-point k-mesh for the density of states): 13 s on 16 vCPUs (AMD EPYC).", "Together these used 13 vCPU-minutes."]}}